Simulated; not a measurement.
{"formula": "MgSiP2", "space_group": "Pna2_1", "property": "point defect", "of": {"defect": "Al on Si's site"}, "method": {"name": "r²SCAN supercell at one k-point, searched from several starting structures in PBEsol, corrected for its size, and set against HSE06's band edges", "program": "VASP 6.6.1, with our DFT code for the band edges and the permittivity, and pydefect 0.10.1 for the correction", "known_error": "Twenty-four acceptors' levels were 0.26 eV from measured ones on average, and mostly too deep; formation energies were 0.5 eV off for Schottky and Frenkel pairs, nearly all in halides, and a like calculation of neutral oxygen vacancies was 0.8 eV off."}, "notes": ["Charges from +3 to −1 were calculated, in a supercell of 64 atoms whose images lie 12.2 Å apart. There, at one mean-value k-point, away from Γ, VASP relaxed 15 defect structures with PBEsol, and then, with r²SCAN, the best at each charge that the defect held. A relaxation stops, often at its first step in the second functional, once it is predicted to gain under 4 meV more in the first or 8 meV in the second, and that gain is counted. One that runs out of steps may have up to 50 meV left. The size correction (after Kumagai and Oba) uses a static permittivity of 9.7 to 10.4 by axis.", "The remaining notes are on the crystal's structure and ground state.", "The gap in r²SCAN is typically 20 to 30% too narrow, by our tests."], "caution": "Some of these results are doubtful; see the notes after them.", "values": {"host_band_gap_eV": 2.54, "stable_charges": [1, -1], "further_charges_may_be_stable": true, "transition_levels": [{"charges": "+1/-1", "above_valence_band_eV": 0.11, "below_conduction_band_eV": 2.43}], "formation_energy_with_fermi_level_at_valence_band_top_eV": {"+2": 1.91, "+1": 1.48, "-1": 1.7}, "formation_energy_with_fermi_level_in_mid_gap_eV": 0.43, "growth_for_these_energies": {"favours_the_defect": "most", "chemical_potentials_from_elements_at_0_K_eV": {"Al": -1.3, "Si": -0.48}, "in_equilibrium_with": ["solid Mg₃P₂ from the Materials Project", "solid MgP₄ from the Materials Project", "solid AlP from the Materials Project"]}}, "structure": {"cell": {"a": 6.574, "b": 8.04, "c": 6.349}, "sites": [["Mg", "4a", 0.0881, 0.1205, 0], ["Si", "4a", 0.0694, 0.626, 0.0038], ["P", "4a", 0.0524, 0.6072, 0.3593], ["P", "4a", 0.1029, 0.1458, 0.3997]], "relaxed_in": "r²SCAN", "starting_structure": "a calculated one from the Alexandria database"}, "ground_state": {"method": "r²SCAN", "program": "our DFT code", "energy_above_hull_meV_per_atom": 0, "magnetic_order": "none"}, "notes_on_the_results": {"notes": ["Aligned by the mean electrostatic potential, HSE06's valence-band top lies 0.31 eV below r²SCAN's, and its conduction-band bottom 0.10 eV above r²SCAN's, whose gap is 2.13 eV with the supercell's settings. Unless it is said below, a deep level stays put while those edges move, so its depth changes by that edge's shift.", "The level (+1/−1) takes more than one electron at once, but there the charge 0 lies 0.04 eV higher by a hydrogen-like estimate, so near that a negative U isn't shown.", "At a charge of −1, it has 4 P at 2.34 Å, where Si had 4 P at 2.24 to 2.27 Å. At a charge of +1, it has 4 P at 2.27 to 2.43 Å, where Si had 4 P at 2.24 to 2.27 Å, and lies 0.4 Å off the site, and one P atom has moved 1.1 Å off its site, and two P have formed a bond of 2.26 Å.", "With the Fermi level less than 0.84 eV below the conduction-band bottom its energy is below zero, so it would form until it had pushed the Fermi level back.", "At a charge of +2, where it isn't stable, the last carriers may be the band's own, which only so small a cell holds near the defect. The level (+1/−1) lies so near the valence-band top that the charge +1 may not be stable. This Al has no valence electron left to give once the defect's charge is −1, so at +1 the further holes are on the host's atoms. Only the nearest neighbours are listed, so longer bonds may be left out. HSE06 often makes so wide a gap too narrow, by a few tenths of an eV or, in the widest, by over 2 eV, so levels may lie further from one edge or both than is given, and one just inside the true gap may be missed. The edges' error also passes into the formation energies of charged states, and of those with a shallow or localised carrier.", "Another form of this crystal is 2 meV per atom lower, so this one may be unstable to a distortion that this supercell can't hold."]}, "run_times": {"this_property": ["Our DFT code, r²SCAN single point (16 atoms, 36 k-points): 12 s on 4 vCPUs (AMD EPYC).", "Our DFT code, HSE06 single point with band energies (16 atoms, 36 k-points, bands at 6 k-points): 2.0 min on 16 vCPUs (AMD EPYC).", "Our DFT code, r²SCAN single point with band energies (16 atoms, 64 k-points, bands at 4 k-points): 15 s on 4 vCPUs (AMD EPYC).", "Our DFT code, r²SCAN DFPT Γ-point phonons, permittivity and Born charges with their ground state (16 atoms, 48 k-points, 180-point k-mesh for the density and further k-points of its own for the field's response): 90 s on 16 vCPUs (AMD EPYC).", "pydefect, finite-size charge corrections, 15 runs: 2 to 3 s each on 4 vCPUs (Intel Xeon), summing to 32 s.", "Its runs, timed or not, include those on the perfect crystal, and any on an element, but not those behind its hull of competing phases."]}}